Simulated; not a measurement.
{"film": "HfSi", "face": "HfSi(210)", "precursor": "Hf(CH3O)(MeCp)2(CH3)", "co_reactants": ["SiH3Cl"], "abbreviations": {"MeCpH": "1-methylcyclopentadiene, C6H8", "MeCp": "methylcyclopentadienyl, C6H7"}, "about": "A calculated cycle of thermal atomic layer deposition (ALD), in growth on one face of the film itself, so it says nothing of nucleation on another material. Its values are calculated, and use a measurement only where they say so. The precursor and the process may never have been tried, and volatility wasn't calculated. * marks an adsorbed species, (g) a gas and (s) a solid. Formulas show which atoms are joined, and no multiple bonds.", "caveat": "In rev-vdW-DF2's tests of this slab with Cl, CO and an adatom, a finer k-mesh than the energies' moved an energy of adsorption by up to 0.004 eV (0.2%), a wider cell (where the site was the same) by 0.009 eV (0.5%), and more held layers by 0.07 eV (4.1%), where the percentages are of those energies' mean size.", "series": ["Thermal ALD on HfSi(210) with SiH3Cl, in which the metal's precursor changes", "Thermal ALD on HfSi(210) from Hf(CH3O)(MeCp)2(CH3), in which the co-reactant changes", "Thermal ALD from Hf(CH3O)(MeCp)2(CH3) and SiH3Cl, in which the film or its face changes"], "conditions": "Hf(CH3O)(MeCp)2(CH3) at 10 Pa for 2 s, then SiH3Cl at 100 Pa for 10 s, each followed by 5 s in vacuum.", "method": {"slab": "The slab was cut from the crystal at rev-vdW-DF2's lattice (a = 6.878, b = 3.778, c = 5.234 Å), and is 6.0 Å thick, with its lowest 42% of atoms held and Si outermost. In rev-vdW-DF2 it had the lowest surface energy of 39 endings of 9 low-index faces that aren't polar, each in its smallest cell, at chemical potentials midway between those of the film's equilibria with its two neighbouring solids.", "dft": "Plane-wave PAW DFT in our DFT code. Each adsorbed fragment and each step was calculated alone on a slab about 11 to 14 Å wide. Learned potentials proposed poses and paths, and rev-vdW-DF2 gave the structures and the adsorbates' harmonic vibrations. r²SCAN+rVV10, optB88-vdW and RPBE are single points on those. optB88-vdW is close kin to rev-vdW-DF2, so their agreement shows little. RPBE has no dispersion, and can leave a molecule unbound on those structures, which acts as a false barrier to its landing, so its kinetics means little for bulky precursors.", "network": "The steps were listed by rule: the loss of each ligand, the scissions of small fragments, chosen transfers of H and of ligands, and the ways to volatile products. A step outside that list may be faster. A metal complex or silane that any of our cycles doses is taken only in the pose in which it lands, even where a step makes it on the face. Some have a form that is lower by 0.2 to about 2 eV, so such a step can be far too slow. A larger ligand breaks down only by the one or two routes that a rough search with the learned potential PET-MAD found easiest, and takes H in one order. That choice matters: for one Ru precursor, adding other cycles' carbon fragments cut the growth 7 to 600 times, and the precursor's own deposition thousands of times.", "rates": "Harmonic transition-state theory, on the adsorbates' own modes less a saddle's lowest, with those under 50 cm⁻¹ raised to that, and ideal gases with their full entropy. There's no tunnelling, and equivalent paths count once. Diffusion and a molecule's landing in its adsorbed state are assumed to have no barrier. An atom joins or leaves a solid, with no barrier, as a bare adatom. On a flat face a lone one usually lies well above the solid, so the last ligand may leave more easily at a real step or island. A metal atom can also do so with one of the face's O, as at a kink, and in a further run with one halogen. Either can give etching, which may or may not be real. Where DFT's layers of a compound film's own elements, or of Al or Zn, gather into islands, atoms also pass straight between those and the solids, which can speed etching as well as growth, though a step's values are a lone adatom's. Other atoms first have to leave theirs.", "simulation": "Our own mean-field rate equations, with 15 sites a nm² and nothing fitted to measurements, ran from the clean face for up to 100 cycles. Residues can go on building up for thousands, so even a growth that isn't marked as still changing may later fall, or stop. By-products never return, one with a metal, Si or B but no C or H leaves no faster than its vapour pressure in that functional allows (where it isn't also a reactant, and the calculated solids and 100 Pa of O2 can make it up; RPBE's is often many powers of ten above the others', and can give false etching), and the face keeps its structure. In a cycle, residues stay on top and block the face, and a solid that their chemical potentials favour is only noted. The precursor was also run by itself, on the steps that all its cycles on this face share, and once more with its metal's carbides, nitrides, oxides and phosphides free to grow and one atomic layer of the film within reach. Any carbon of its own can also become graphite, with no barrier, in a third such run, and in no other. In those three its own O, and its N except on a nitride, are crowded as its other fragments are. No other solid has a surface of its own, so the model can miss the growth of an oxide that ends a real window. The cycles ended sooner only where they repeated exactly, or were very slow to integrate. Any others are marked as still changing if their deposit varied by over 5% plus 0.005 atoms a nm² in the last 30, unless they swing. A swing's mean can depend on the time steps. The metal and each calculated compound of the film's two elements can grow, with no barrier to nucleation or to mixing, though a bare metal atom reaches a compound only through its pure solid, and one atomic layer of the earlier film can react in each cycle, or in the whole of a reactant's run by itself. Many windows rest on that depth. Si or B that nothing takes up stays adsorbed, so its dose limits itself by assumption. Bare foreign adatoms that are under 1e-20 a site name no solid, unless the face also holds islands of them, or bare carbon chains.", "crowding": "A fragment's binding weakens as in DFT's layers of it, or of one with the same two or more atoms other than H, and steeply beyond the densest, which a small cell can make too sharp for a large ligand. Any other, and NH3, is raised by the layer's spreading pressure times its van der Waals footprint, and if it's volatile by at most its binding. Any attraction in DFT's layers is left out, unless single atoms gather into islands. A gas with a calculated vapour pressure counts as volatile above 1e-4 Pa, a sharp switch that can itself start or stop the growth. Only this cycle's own layers lend their curves, so another cycle on this face may crowd the same fragment differently. A molecule that may lie on top of the layer takes almost no room, so one that evaporates slowly can pile up past a layer. A metal complex's saddle is raised as its reactants are, and any other by the mean of its two sides. There are no hydrogen bonds between unlike species, so NH3 and H2O are hindered too much. In 5678 of our rev-vdW-DF2 calculations of a fragment or a saddle in a layer of another, made after this rule was chosen, the mean rise was 0.52 eV, and 0.80 eV by this rule, whose mean error was 0.50 eV (77% of the rises' mean size). 40% of those layers were of O, CO, Cl or F, and 75% on pure metals. A full layer can jam, since a step's products need their whole size in it, which can give a false lack of growth. Growth can be very sensitive to those sizes: making one residue 7% smaller cut one cycle's a hundredfold, and giving fragments that differ only in H their own sizes, in place of one, moved some onsets by over 200 K, in several functionals alike. The model also assumes that H crowds only H, that bare metal atoms crowd only each other, that a co-reactant's own O, N, halogen, Si, B, Al or Zn species crowd only each other (but for O beside a halide or oxide precursor), and that all the rest crowd each other. In DFT's layers those groups do crowd each other. The assumption stands in for a real layer's defects and for reactions on top of it, so the groups' amounts can add up to more than a real face holds. One further run has a single group. Where a layer was calculated in two cells, and its lone fragment binds more strongly in the wider one than in the narrower, that gain is left out, as is any smaller repulsion."}, "checks_against_measurements": ["This model missed our pass mark against published processes (70% of each outcome right, and temperatures within 50 K, better than guessing their median and 75% in order). So did an earlier version, whose cases guided its changes. It ran at its own doses, on flat faces, and is fitted to no case, but wasn't built blind to any. Growth counted, self-limited or not, at any temperature that the paper tried, unless one foreign solid stayed favoured. The figures are rev-vdW-DF2's. Its new cases are too few for a pass. Of 6 processes that grew the metal, it grew it in 3, but all of those are just old cases with one more dose. In 6 that grew an oxide or a nitride, it grew no metal, but nothing else either. For 7 precursors, its temperatures of decomposition were a mean 219 K from the published ones (42% of the absolute temperature; +162 K with its sign), or 120 K (23%; +40 K) if their carbon can become graphite, against 85 K for guessing their median. Many of the published ones are only upper bounds, and one is disputed. On the old cases, which are no test of the changes, it grew the metal in 19 of the 24 that did (RPBE in 4, and rev-vdW-DF2 in 2 if every adsorbate crowds every other), and wrongly in 3 of the 11 that didn't. It was off by 78 K (16%; +58 K) in 18 lowest reported temperatures of growth, against 47 K for guessing, and by 267 K (50%; +255 K) in 8 of decomposition, or 126 K (24%; +37 K) with graphite, against 86 K. Temperatures outside 50 to 650 °C count as those ends, and without graphite 9 of the 15 precursors didn't decompose below 650 °C. Most of the processes that grew the metal burn the ligands of Ru, Rh or Ir, and none confirms the model's growth from a chloride, or of a silicide or an aluminide.", "The model also missed our pass mark on published processes for Co, Cu, Ni, Pt, W and four nitrides, with no silicide or aluminide among them. They were listed beforehand, but the model was then changed after runs on closely related cycles, and a few weren't calculated. In rev-vdW-DF2 it grew the metal in 13 of 15 that did (7 if every adsorbate crowds every other, and 4 in RPBE), though two of those were only a Cu precursor's own decomposition. The count stayed at 13 until more of nitrogen's steps were added, which made it 14, but that came after these results had been seen, so the gain is no test. It grew the metal in just 2 of 12 more that had been set aside as poorer tests. It grew a conducting nitride in 2 of 10 that did, and only from 450 °C. Of 28 that gave an oxide, another nitride or nothing, it wrongly grew the conductor in 11 (4 with that crowding), and nothing in 14. With O₂ or O₃ as the only co-reactant, all 12 processes of Co, Cu, Ni and W really gave oxides, but it gave the metal in 7. It was off by a mean 122 K (23% of the absolute temperature; +89 K with its sign) in 11 lowest reported temperatures of growth, most of all on the nitrides, against 79 K for guessing their median. In 11 temperatures of decomposition, many only bounds and none on Cu or Ni, it was off by 264 K (51%; +264 K), or 135 K (26%; +84 K) with graphite, against 66 K. Those figures count as 650 °C the 2 that didn't grow below that, and the 7 that didn't decompose (1 with graphite).", "Against the tabulated enthalpies of 26 whole reactions of 12 precursors (halides, carbonyls and RuO₄), for each molecule of precursor, the mean absolute error was 1.57 eV (47% of the mean size) in rev-vdW-DF2, 1.59 (47%) in r²SCAN+rVV10, 1.94 (57%) in optB88-vdW and 1.76 (52%) in RPBE. Every one was too far uphill in every method, so the methods' spread doesn't show this error. VASP repeated three of them in all but RPBE, and was a further 0.05 to 0.36 eV uphill (2% to 13% of the error). In rev-vdW-DF2, 93 differences between them of over 0.3 eV (5.1 on average) were 15% off, and 95% had the right sign. So rev-vdW-DF2 missed our pass mark (0.5 eV and 15%). For 3 that burn two precursors' ligands, the mean absolute error was 5.53 eV (8.9% of the mean size) in rev-vdW-DF2, 4.46 (7.1%) in r²SCAN+rVV10, 5.67 (9.1%) in optB88-vdW and 4.88 (7.8%) in RPBE. So rev-vdW-DF2 missed our pass mark (the same).", "Against 15 barriers of small molecules on Ru, Rh, Ir and NiAl, derived from measurements (three are those of functionals that match molecular beams, one of them RPBE), the mean absolute error was 0.41 eV (46% of the mean size) in rev-vdW-DF2, 0.50 (55%) in r²SCAN+rVV10, 0.35 (39%) in optB88-vdW and 0.16 (18%) in RPBE. On average rev-vdW-DF2 put the 7 from the gas 0.56 eV (77%) too low, the 5 splittings on the surface 0.29 eV (31%) too low and the 3 recombinations 0.28 eV (22%) too high. In rev-vdW-DF2, 29 differences between them of over 0.2 eV (0.87 on average) were 58% off, and 86% had the right sign. So rev-vdW-DF2 missed our pass mark (0.2 eV and 25%, with differences under 50% off and 85% right in sign). RPBE met it. Trends between faces are barely tested. No measured case had a halogen, a precursor or a large ligand, or was on Mo or a silicide.", "Against 9 binding energies of H, O and small molecules on Ru, Rh and Ir, derived from measurements, the mean absolute error was 0.33 eV (29% of the mean size) in rev-vdW-DF2, 0.49 (43%) in r²SCAN+rVV10, 0.33 (29%) in optB88-vdW and 0.29 (25%) in RPBE. In rev-vdW-DF2, all of them were too strong. RPBE's error is mostly that of NH₃ and two alkanes, which it binds too weakly or not at all. In rev-vdW-DF2, 7 differences between them of over 0.2 eV (0.61 on average) were 25% off, and 100% had the right sign. So rev-vdW-DF2 missed our pass mark (0.2 eV and 25%, with differences under 50% off and 85% right in sign). Trends between faces are barely tested. No measured case had a halogen, a precursor or a large ligand, or was on Mo or a compound."], "this_network": {"fragments": 126, "steps": {"with a saddle": 185, "with no saddle on their lowest proposed path": 1, "with an estimated top": 5, "dropped, since a fragment of theirs falls apart by itself": 3, "left out for want of a value": 1}, "layers": 17, "left_out": ["SiCl* + H* → HCl* + Si*"]}, "how_steps_are_given": "Each functional's list is the reaction energy and the barrier (electronic, in eV), and log10 of the rate constant per second at 200, 300 and 400 °C. All are for the bare face, and count from reactants that lie apart, so crowding changes them. A rate is the constant times each reactant's coverage, and a landing's is for one site at its dose's pressure. The bonds and the prefactor are rev-vdW-DF2's, and the prefactor goes with the electronic barrier at 300 °C. The lists of fastest steps rank only scissions, chosen transfers and desorption, and not additions or most other reverse steps, which may be faster.", "cycle": {"simulation": "rev-vdW-DF2's at 400 °C", "outcome": "no growth of HfSi, with solid SiC favoured", "route": "A closed route for one unit of film, which doesn't run at any useful rate. It's pieced together from the commonest steps in any of that simulation's cycles, with a preference for taking up a co-reactant and for ordinary by-products.", "net": {"reaction": "Hf(CH3O)(MeCp)2(CH3)(g) + SiH3Cl(g) → HfSi(s) + 2 cyclo[C(CH2)CHCHCHCH](g) + HCHO(g) + 2 H2(g) + CH4(g) + HCl(g)", "electronic energy, and free energy at 200, 300 and 400 °C with each gas at 1 bar, in eV": {"rev-vdW-DF2": [5.66, 1.95, 1.29, 0.62], "r²SCAN+rVV10": [6.34, 2.63, 1.97, 1.3], "optB88-vdW": [5.92, 2.21, 1.55, 0.88], "RPBE": [4.67, 0.97, 0.3, -0.36]}, "agreement": "The functionals agree on the sign at 300 °C, where they differ by up to 1.67 eV, or 131% of its mean size."}, "doses": [{"dose": "Hf(CH3O)(MeCp)2(CH3)", "sum": "Hf(CH3O)(MeCp)2(CH3)(g) + Si* → HfSi(s) + 2 cyclo[C(CH2)CHCHCHCH](g) + HCHO(g) + H2(g) + CH4(g)", "steps": [{"step": "Hf(CH3O)(MeCp)2(CH3)(g) → Hf(CH3O)(MeCp)2(CH3)*", "rev-vdW-DF2": [-1.9, 0.0, 3.6, 3.6, 3.5], "r²SCAN+rVV10": [-2.08, 0.0, 3.6, 3.6, 3.5], "optB88-vdW": [-2.05, 0.0, 3.6, 3.6, 3.5], "RPBE": [0.29, 0.29, -8.7, -8.0, -7.4]}, {"step": "Hf(CH3O)(MeCp)2(CH3)* → Hf(CH3O)(MeCp)(CH3)* + (MeCp)*", "note": "Its top is the highest of several saddles.", "rev-vdW-DF2": [-1.18, 0.99, 5.1, 6.8, 7.9], "r²SCAN+rVV10": [-1.12, 1.06, 4.3, 6.1, 7.4], "optB88-vdW": [-1.06, 0.94, 5.5, 7.1, 8.3], "RPBE": [-1.05, 1.01, 4.9, 6.6, 7.8], "bonds_at_the_saddle": "Hf–C 3.22 Å", "log10_prefactor": 15.5}, {"step": "Hf(CH3O)(MeCp)(CH3)* → Hf(CH3O)(MeCp)* + CH3*", "rev-vdW-DF2": [0.54, 0.9, 3.5, 5.1, 6.3], "r²SCAN+rVV10": [0.62, 1.02, 2.2, 4.1, 5.4], "optB88-vdW": [0.64, 0.94, 3.1, 4.8, 6.0], "RPBE": [0.54, 0.98, 2.6, 4.4, 5.7], "bonds_at_the_saddle": "Hf–C 3.27 Å", "log10_prefactor": 13.1}, {"step": "Hf(CH3O)(MeCp)* → Hf(MeCp)* + CH3O*", "rev-vdW-DF2": [1.05, 1.7, -4.9, -1.7, 0.6], "r²SCAN+rVV10": [1.22, 1.9, -6.9, -3.4, -0.9], "optB88-vdW": [1.05, 1.68, -4.6, -1.4, 0.8], "RPBE": [0.77, 1.55, -3.2, -0.3, 1.7], "bonds_at_the_saddle": "Hf–O 4.12 Å", "log10_prefactor": 13.3}, {"step": "Hf(MeCp)* → Hf(cyclo[C(CH2)CHCHCHCH])* + H*", "rev-vdW-DF2": [0.05, 0.71, 6.0, 7.0, 7.8], "r²SCAN+rVV10": [-0.01, 0.73, 5.8, 6.9, 7.6], "optB88-vdW": [0.08, 0.77, 5.4, 6.5, 7.4], "RPBE": [0.21, 0.97, 3.2, 4.7, 5.8], "bonds_at_the_saddle": "C–H 1.64 Å", "log10_prefactor": 13.3}, {"step": "Hf(cyclo[C(CH2)CHCHCHCH])* → Hf* + cyclo[C(CH2)CHCHCHCH]*", "rev-vdW-DF2": [1.7, 2.76, -16.0, -11.0, -7.4], "r²SCAN+rVV10": [2.1, 3.17, -20.4, -14.5, -10.4], "optB88-vdW": [1.71, 2.7, -15.4, -10.4, -6.9], "RPBE": [2.04, 3.02, -18.8, -13.2, -9.3], "bonds_at_the_saddle": "Hf–C 3.55 Å", "log10_prefactor": 13.3}, {"step": "(MeCp)* → cyclo[C(CH2)CHCHCHCH]* + H*", "rev-vdW-DF2": [0.27, 1.03, 2.9, 4.5, 5.7], "r²SCAN+rVV10": [0.28, 1.1, 2.1, 3.9, 5.1], "optB88-vdW": [0.34, 1.11, 2.0, 3.8, 5.1], "RPBE": [0.5, 1.3, 0.0, 2.2, 3.7], "bonds_at_the_saddle": "C–H 1.70 Å", "log10_prefactor": 13.6}, {"step": "cyclo[C(CH2)CHCHCHCH]* → cyclo[C(CH2)CHCHCHCH](g)", "times": "2", "rev-vdW-DF2": [2.49, 2.49, -7.2, -2.7, 0.4], "r²SCAN+rVV10": [2.63, 2.63, -8.7, -4.0, -0.7], "optB88-vdW": [2.45, 2.45, -6.8, -2.4, 0.7], "RPBE": [1.21, 1.21, 6.4, 8.5, 10.0], "log10_prefactor": 19.2}, {"step": "CH3O* → HCHO* + H*", "rev-vdW-DF2": [0.56, 1.4, -1.4, 0.8, 2.5], "r²SCAN+rVV10": [0.54, 1.48, -2.3, 0.1, 1.9], "optB88-vdW": [0.67, 1.49, -2.4, 0.0, 1.8], "RPBE": [0.94, 1.83, -6.1, -3.0, -0.8], "bonds_at_the_saddle": "C–H 1.71 Å", "log10_prefactor": 13.1}, {"step": "HCHO* → HCHO(g)", "rev-vdW-DF2": [1.9, 1.9, -2.4, 1.0, 3.3], "r²SCAN+rVV10": [2.08, 2.08, -4.3, -0.6, 2.0], "optB88-vdW": [1.89, 1.89, -2.3, 1.1, 3.4], "RPBE": [1.2, 1.2, 5.1, 7.2, 8.6], "log10_prefactor": 17.7}, {"step": "CH3* + H* → CH4*", "rev-vdW-DF2": [-0.56, 0.55, 8.2, 9.2, 10.0], "r²SCAN+rVV10": [-0.59, 0.57, 8.0, 9.0, 9.8], "optB88-vdW": [-0.64, 0.49, 8.8, 9.7, 10.4], "RPBE": [-0.9, 0.29, 10.9, 11.5, 11.9], "bonds_at_the_saddle": "C–H 1.72 Å", "log10_prefactor": 14.1}, {"step": "CH4* → CH4(g)", "rev-vdW-DF2": [0.3, 0.3, 11.5, 11.9, 12.1], "r²SCAN+rVV10": [0.36, 0.36, 10.8, 11.3, 11.6], "optB88-vdW": [0.32, 0.32, 11.3, 11.7, 12.0], "RPBE": [-0.07, 0.0, 13.0, 13.1, 13.1], "log10_prefactor": 14.5}, {"step": "2 H* → H2*", "rev-vdW-DF2": [0.09, 0.67, 6.5, 7.7, 8.6], "r²SCAN+rVV10": [0.1, 0.71, 6.1, 7.4, 8.3], "optB88-vdW": [0.05, 0.66, 6.6, 7.8, 8.6], "RPBE": [-0.03, 0.62, 7.1, 8.2, 9.0], "bonds_at_the_saddle": "H–H 1.29 Å", "log10_prefactor": 13.6}, {"step": "H2* → H2(g)", "rev-vdW-DF2": [0.38, 0.38, 11.0, 11.6, 11.9], "r²SCAN+rVV10": [0.44, 0.44, 10.4, 11.1, 11.5], "optB88-vdW": [0.37, 0.37, 11.2, 11.7, 12.1], "RPBE": [0.18, 0.18, 13.0, 13.1, 13.1], "log10_prefactor": 14.9}, {"step": "Hf* → Hf(s)", "reaction_energy_eV": {"rev-vdW-DF2": -1.46, "r²SCAN+rVV10": -1.71, "optB88-vdW": -1.49, "RPBE": -1.51}}, {"step": "Hf(s) + Si* → HfSi(s)", "reaction_energy_eV": {"rev-vdW-DF2": -1.74, "r²SCAN+rVV10": -1.95, "optB88-vdW": -1.7, "RPBE": -1.73}}]}, {"dose": "SiH3Cl", "sum": "SiH3Cl(g) → H2(g) + HCl(g) + Si*", "steps": [{"step": "SiH3Cl(g) → SiH3Cl*", "rev-vdW-DF2": [-1.59, 0.0, 5.0, 5.0, 4.9], "r²SCAN+rVV10": [-1.66, 0.0, 5.0, 5.0, 4.9], "optB88-vdW": [-1.49, 0.0, 5.0, 5.0, 4.9], "RPBE": [-0.69, 0.0, 5.0, 5.0, 4.9]}, {"step": "SiH3Cl* → SiH2Cl* + H*", "rev-vdW-DF2": [0.01, 0.27, 11.1, 11.6, 11.9], "r²SCAN+rVV10": [0.07, 0.31, 10.7, 11.2, 11.6], "optB88-vdW": [0.0, 0.24, 11.5, 11.9, 12.1], "RPBE": [0.05, 0.23, 11.5, 11.9, 12.2], "bonds_at_the_saddle": "Si–H 2.04 Å", "log10_prefactor": 13.9}, {"step": "SiH2Cl* → SiHCl* + H*", "rev-vdW-DF2": [0.04, 0.31, 10.2, 10.8, 11.1], "r²SCAN+rVV10": [0.04, 0.3, 10.4, 10.9, 11.2], "optB88-vdW": [0.07, 0.37, 9.6, 10.2, 10.7], "RPBE": [0.07, 0.32, 10.2, 10.7, 11.1], "bonds_at_the_saddle": "Si–H 2.02 Å", "log10_prefactor": 13.5}, {"step": "SiHCl* → SiCl* + H*", "rev-vdW-DF2": [0.19, 0.45, 9.0, 9.8, 10.3], "r²SCAN+rVV10": [0.3, 0.59, 7.6, 8.6, 9.3], "optB88-vdW": [0.22, 0.48, 8.7, 9.5, 10.0], "RPBE": [0.3, 0.53, 8.2, 9.0, 9.7], "bonds_at_the_saddle": "Si–H 2.13 Å", "log10_prefactor": 13.7}, {"step": "SiCl* → Cl* + Si*", "rev-vdW-DF2": [-0.46, 0.15, 11.3, 11.6, 11.8], "r²SCAN+rVV10": [-0.58, 0.17, 11.1, 11.4, 11.6], "optB88-vdW": [-0.44, 0.18, 11.0, 11.3, 11.5], "RPBE": [-0.55, 0.18, 10.9, 11.3, 11.5], "bonds_at_the_saddle": "Si–Cl 2.59 Å", "log10_prefactor": 12.9}, {"step": "Cl* + H* → HCl(g)", "note": "No minimum was found for HCl*, whose pieces stand for it.", "rev-vdW-DF2": [1.99, 1.99, -5.9, -2.2, 0.3], "r²SCAN+rVV10": [2.1, 2.1, -7.0, -3.1, -0.4], "optB88-vdW": [2.07, 2.07, -6.7, -2.9, -0.2], "RPBE": [1.53, 1.53, -0.9, 1.9, 3.8], "log10_prefactor": 15.3}, {"step": "2 H* → H2*", "values": "as above"}, {"step": "H2* → H2(g)", "values": "as above"}]}]}, "competing_reactions": {"fastest_steps_of_each_reactant_and_ligand": {"Hf(CH3O)(MeCp)2(CH3)*": [{"step": "Hf(CH3O)(MeCp)2(CH3)* → Hf(MeCp)2(CH3)* + CH3O*", "note": "Its top is the highest of several saddles.", "rev-vdW-DF2": [-0.1, 0.37, 8.8, 9.4, 9.9], "r²SCAN+rVV10": [0.01, 0.38, 8.6, 9.3, 9.7], "optB88-vdW": [0.05, 0.38, 8.6, 9.3, 9.8], "RPBE": [0.04, 0.44, 7.9, 8.7, 9.3], "bonds_at_the_saddle": "Hf–O 3.04 Å", "log10_prefactor": 12.6}, {"step": "Hf(CH3O)(MeCp)2(CH3)* → Hf(CH3O)(MeCp)2* + CH3*", "rev-vdW-DF2": [-0.28, 0.63, 6.4, 7.6, 8.4], "r²SCAN+rVV10": [-0.27, 0.65, 6.3, 7.5, 8.3], "optB88-vdW": [-0.16, 0.63, 6.5, 7.6, 8.5], "RPBE": [-0.06, 0.69, 5.8, 7.1, 8.0], "bonds_at_the_saddle": "Hf–C 2.87 Å", "log10_prefactor": 13.2}, {"step": "Hf(CH3O)(MeCp)2(CH3)* → Hf(CH3O)(MeCp)(CH3)* + (MeCp)*", "values": "as above"}, {"step": "Hf(CH3O)(MeCp)2(CH3)* → Hf(CH3O)(MeCp)2(CH3)(g)", "rev-vdW-DF2": [1.9, 1.9, 2.0, 5.3, 7.7], "r²SCAN+rVV10": [2.08, 2.08, 0.1, 3.8, 6.3], "optB88-vdW": [2.05, 2.05, 0.4, 4.1, 6.6], "RPBE": [-0.29, 0.0, 13.0, 13.1, 13.1], "log10_prefactor": 22.1}], "SiH3Cl*": [{"step": "SiH3Cl* → SiH3* + Cl*", "rev-vdW-DF2": [-0.42, 0.02, 12.5, 12.5, 12.6], "r²SCAN+rVV10": [-0.46, 0.03, 12.4, 12.4, 12.5], "optB88-vdW": [-0.48, 0.02, 12.5, 12.6, 12.6], "RPBE": [-0.52, 0.03, 12.4, 12.5, 12.5], "bonds_at_the_saddle": "Si–Cl 2.56 Å", "log10_prefactor": 12.7}, {"step": "SiH3Cl* → SiH2Cl* + H*", "values": "as above"}, {"step": "SiH3Cl* → SiH3Cl(g)", "rev-vdW-DF2": [1.59, 1.59, 0.4, 3.3, 5.2], "r²SCAN+rVV10": [1.66, 1.66, -0.4, 2.6, 4.7], "optB88-vdW": [1.49, 1.49, 1.4, 4.1, 5.9], "RPBE": [0.69, 0.69, 10.0, 11.2, 12.0], "log10_prefactor": 17.2}], "CH3*": [{"step": "CH3* → CH2* + H*", "rev-vdW-DF2": [-0.16, 0.82, 5.8, 7.1, 8.0], "r²SCAN+rVV10": [-0.17, 0.91, 4.8, 6.3, 7.3], "optB88-vdW": [-0.16, 0.85, 5.5, 6.8, 7.8], "RPBE": [-0.04, 0.89, 5.0, 6.4, 7.4], "bonds_at_the_saddle": "C–H 1.71 Å", "log10_prefactor": 14.3}, {"step": "CH3* → CH3(g)", "rev-vdW-DF2": [1.97, 1.97, -3.1, 0.3, 2.7], "r²SCAN+rVV10": [1.85, 1.85, -1.8, 1.4, 3.6], "optB88-vdW": [1.88, 1.88, -2.2, 1.1, 3.4], "RPBE": [1.33, 1.33, 3.6, 5.9, 7.5], "log10_prefactor": 17.6}], "(MeCp)*": [{"step": "(MeCp)* → cyclo[C(CH2)CHCHCHCH]* + H*", "values": "as above"}], "CH3O*": [{"step": "CH3O* → CH3* + O*", "rev-vdW-DF2": [-0.91, 1.31, -0.5, 1.8, 3.5], "r²SCAN+rVV10": [-1.04, 1.29, -0.2, 2.1, 3.7], "optB88-vdW": [-0.85, 1.32, -0.5, 1.8, 3.4], "RPBE": [-0.4, 1.66, -4.2, -1.2, 0.9], "bonds_at_the_saddle": "C–O 1.96 Å", "log10_prefactor": 13.4}, {"step": "CH3O* → HCHO* + H*", "values": "as above"}]}, "the_precursor_alone": {"about": "One dose and purge of the precursor on the clean face at 400 °C, in rev-vdW-DF2's simulation.", "gases_given_off_less_taken_up_per_nm2": {"H2(g)": 5.7, "Hf(CH3O)(MeCp)2(CH3)(g)": -1.1, "CO(g)": 0.28, "CH4(g)": 0.14, "cyclo[C(CH2)CHCHCHCH](g)": 0.015}, "left_on_each_nm2": {"Hf(cyclo[C(CH2)CHCHCHCH])*": 1.1, "CCHC*": 1.1, "O*": 0.79, "CHCHCCHC*": 0.5, "C2*": 0.43, "CCHCC*": 0.35}, "one_of_its_routes": "Hf(CH3O)(MeCp)2(CH3)(g) → Hf(cyclo[C(CH2)CHCHCHCH])* + CHCHCCHC* + 2/3 CCHC* + 31/6 H2(g) + 1/2 C2* + O*", "steps": [{"step": "Hf(CH3O)(MeCp)2(CH3)(g) → Hf(CH3O)(MeCp)2(CH3)*", "values": "as above"}, {"step": "Hf(CH3O)(MeCp)2(CH3)* → Hf(MeCp)2(CH3)* + CH3O*", "values": "as above"}, {"step": "Hf(MeCp)2(CH3)* → Hf(MeCp)(CH3)* + (MeCp)*", "rev-vdW-DF2": [-0.48, 0.35, 9.2, 9.8, 10.3], "r²SCAN+rVV10": [-0.41, 0.37, 9.0, 9.7, 10.2], "optB88-vdW": [-0.46, 0.31, 9.6, 10.2, 10.6], "RPBE": [-0.84, 0.3, 9.8, 10.3, 10.7], "bonds_at_the_saddle": "Hf–C 2.85 Å", "log10_prefactor": 12.9}, {"step": "(MeCp)* → cyclo[C(CH2)CHCHCHCH]* + H*", "values": "as above"}, {"step": "cyclo[C(CH2)CHCHCHCH]* → cyclo[C(CH)CHCHCHCH]* + H*", "rev-vdW-DF2": [0.43, 1.11, 2.5, 4.4, 5.6], "r²SCAN+rVV10": [0.44, 1.18, 1.8, 3.7, 5.1], "optB88-vdW": [0.49, 1.2, 1.6, 3.6, 5.0], "RPBE": [0.7, 1.33, 0.2, 2.4, 4.0], "bonds_at_the_saddle": "C–H 1.60 Å", "log10_prefactor": 14.1}, {"step": "cyclo[C(CH)CHCHCHCH]* → cyclo[C(C)CHCHCHCH]* + H*", "rev-vdW-DF2": [0.24, 0.8, 5.8, 7.0, 8.0], "r²SCAN+rVV10": [0.26, 0.87, 5.0, 6.4, 7.4], "optB88-vdW": [0.23, 0.83, 5.5, 6.8, 7.8], "RPBE": [0.3, 0.86, 5.2, 6.6, 7.6], "bonds_at_the_saddle": "C–H 1.67 Å", "log10_prefactor": 14.1}, {"step": "cyclo[C(C)CHCHCHCH]* → CHCHC(C)CHCH*", "rev-vdW-DF2": [0.5, 1.36, 0.1, 2.4, 4.0], "r²SCAN+rVV10": [0.45, 1.39, -0.2, 2.1, 3.8], "optB88-vdW": [0.57, 1.47, -1.0, 1.4, 3.2], "RPBE": [0.75, 1.65, -2.9, -0.1, 1.9], "bonds_at_the_saddle": "C–C 2.21 Å", "log10_prefactor": 14.3}, {"step": "CHCHC(C)CHCH* → CHCHCCHCH* + C*", "rev-vdW-DF2": [0.15, 0.8, 4.9, 6.3, 7.4], "r²SCAN+rVV10": [0.25, 0.93, 3.5, 5.2, 6.4], "optB88-vdW": [0.07, 0.76, 5.3, 6.7, 7.7], "RPBE": [0.37, 0.92, 3.6, 5.3, 6.5], "bonds_at_the_saddle": "C–C 1.84 Å", "log10_prefactor": 13.4}, {"step": "CHCHCCHCH* → CHCHCCHC* + H*", "rev-vdW-DF2": [0.15, 0.97, 3.9, 5.5, 6.7], "r²SCAN+rVV10": [0.18, 1.02, 3.4, 5.1, 6.3], "optB88-vdW": [0.18, 1.04, 3.3, 5.0, 6.2], "RPBE": [0.18, 1.05, 3.1, 4.8, 6.0], "bonds_at_the_saddle": "C–H 1.68 Å", "log10_prefactor": 14.1}, {"step": "2 C* → C2*", "times": "1/2", "rev-vdW-DF2": [-0.84, 0.83, 4.7, 6.2, 7.3], "r²SCAN+rVV10": [-1.08, 0.84, 4.5, 6.1, 7.2], "optB88-vdW": [-0.7, 0.85, 4.5, 6.1, 7.1], "RPBE": [-1.08, 0.67, 6.4, 7.6, 8.4], "bonds_at_the_saddle": "C–C 2.42 Å", "log10_prefactor": 13.5}, {"step": "Hf(MeCp)(CH3)* + CH3O* → Hf(CH3O)(MeCp)(CH3)*", "rev-vdW-DF2": [-0.6, 0.68, 4.4, 5.7, 6.5], "r²SCAN+rVV10": [-0.71, 0.7, 4.2, 5.4, 6.3], "optB88-vdW": [-0.64, 0.68, 4.4, 5.6, 6.5], "RPBE": [-0.25, 1.09, 0.1, 2.0, 3.4], "bonds_at_the_saddle": "Hf–O 3.09 Å", "log10_prefactor": 11.6}, {"step": "Hf(CH3O)(MeCp)(CH3)* → Hf(CH3O)(MeCp)* + CH3*", "values": "as above"}, {"step": "Hf(CH3O)(MeCp)* → Hf(MeCp)* + CH3O*", "values": "as above"}, {"step": "Hf(MeCp)* → Hf(cyclo[C(CH2)CHCHCHCH])* + H*", "values": "as above"}, {"step": "CH3O* → CH3* + O*", "values": "as above"}, {"step": "CH3* → CH2* + H*", "times": "2", "values": "as above"}, {"step": "CH2* → CH* + H*", "times": "2", "rev-vdW-DF2": [0.26, 0.97, 3.9, 5.5, 6.6], "r²SCAN+rVV10": [0.28, 1.06, 2.9, 4.7, 6.0], "optB88-vdW": [0.25, 1.0, 3.5, 5.2, 6.4], "RPBE": [0.31, 0.99, 3.6, 5.3, 6.5], "bonds_at_the_saddle": "C–H 1.73 Å", "log10_prefactor": 14.0}, {"step": "2 CH* → C2H2*", "times": "2/3", "rev-vdW-DF2": [-0.03, 1.25, -0.3, 2.0, 3.6], "r²SCAN+rVV10": [0.04, 1.36, -1.5, 1.1, 2.8], "optB88-vdW": [0.06, 1.3, -0.9, 1.5, 3.2], "RPBE": [0.01, 1.3, -0.9, 1.6, 3.3], "bonds_at_the_saddle": "C–C 2.31 Å", "log10_prefactor": 13.0}, {"step": "C2H2* → CHC* + H*", "times": "2/3", "rev-vdW-DF2": [0.55, 1.28, 1.8, 3.9, 5.4], "r²SCAN+rVV10": [0.55, 1.44, 0.1, 2.5, 4.2], "optB88-vdW": [0.54, 1.22, 2.5, 4.5, 5.9], "RPBE": [0.58, 1.33, 1.2, 3.4, 5.0], "bonds_at_the_saddle": "C–H 2.06 Å", "log10_prefactor": 15.2}, {"step": "CHC* + CH* → CHCHC*", "times": "2/3", "rev-vdW-DF2": [-0.7, 0.97, 2.8, 4.6, 5.9], "r²SCAN+rVV10": [-0.64, 1.12, 1.2, 3.3, 4.8], "optB88-vdW": [-0.69, 0.97, 2.8, 4.6, 5.9], "RPBE": [-0.67, 0.95, 3.0, 4.8, 6.1], "bonds_at_the_saddle": "C–C 2.09 Å", "log10_prefactor": 13.2}, {"step": "CHCHC* → CCHC* + H*", "times": "2/3", "rev-vdW-DF2": [0.61, 1.24, 1.4, 3.4, 4.9], "r²SCAN+rVV10": [0.67, 1.32, 0.6, 2.8, 4.4], "optB88-vdW": [0.61, 1.28, 0.9, 3.1, 4.6], "RPBE": [0.65, 1.25, 1.3, 3.4, 4.9], "bonds_at_the_saddle": "C–H 1.62 Å", "log10_prefactor": 14.4}, {"step": "2 H* → H2*", "times": "31/6", "values": "as above"}, {"step": "H2* → H2(g)", "times": "31/6", "values": "as above"}]}, "by_thermodynamics": {"about": "Each reactant's most favourable overall reaction by itself or with the film, whatever its rate, among the calculated solids and this network's gases, by rev-vdW-DF2's free energy at 300 °C.", "Hf(CH3O)(MeCp)2(CH3)": {"reaction": "27 HfSi(s) + Hf(CH3O)(MeCp)2(CH3)(g) → 27/2 HfSi2(s) + 1/2 HfO2(s) + 14 HfC(s) + 10 H2(g)", "electronic energy, and free energy at 200, 300 and 400 °C with each gas at 1 bar, in eV": {"rev-vdW-DF2": [-8.3, -15.6, -16.57, -17.59], "r²SCAN+rVV10": [-7.45, -14.75, -15.72, -16.74], "optB88-vdW": [-9.36, -16.67, -17.63, -18.65], "RPBE": [-2.41, -9.72, -10.68, -11.7]}, "agreement": "The functionals agree on the sign at 300 °C, where they differ by up to 6.95 eV, or 46% of its mean size."}, "SiH3Cl": {"reaction": "3/2 HfSi(s) + SiH3Cl(g) → 5/4 HfSi2(s) + 1/4 HfCl4(g) + 3/2 H2(g)", "electronic energy, and free energy at 200, 300 and 400 °C with each gas at 1 bar, in eV": {"rev-vdW-DF2": [-0.55, -0.94, -1.0, -1.08], "r²SCAN+rVV10": [-0.42, -0.8, -0.87, -0.94], "optB88-vdW": [-0.47, -0.85, -0.91, -0.99], "RPBE": [-0.34, -0.72, -0.79, -0.86]}, "agreement": "The functionals agree on the sign at 300 °C, where they differ by up to 0.21 eV, or 24% of its mean size."}}, "decomposition_in_the_gas": {"method": "Single points in Gaussian bases in our DFT code, on PBE0-D3(BJ) structures, for the single steps that a search with the learned potential OrbMol-v2 found likeliest. Saddles have transition-state theory's rates, and bonds that break without one a ceiling, from rejoining at every collision. The rates are for 10 Pa of the vapour in 100 Pa of N2, and are forward ones alone, so less is lost where the products rejoin. Surfaces, chains and routes of several steps aren't counted, and can be far faster. Against 5 measured rates of silanes' and aluminium alkyls' eliminations at high pressure, the rates were off by a mean factor of 18.1 in ωB97M-V, 19.8 in PBE0-D3(BJ) and 86.0 in r²SCAN-D4. As free-energy barriers, in ωB97M-V, 8 differences between them of over 0.2 eV (0.68 on average) were 29% off, and 100% had the right sign. So ωB97M-V missed our pass mark (tenfold, with differences under 50% off and 85% right in sign). No transition metal's rate was checked, nor the slowing at low pressure. These rates aren't in the simulation.", "Hf(CH3O)(MeCp)2(CH3)": {"fastest_at_400_°C": "Hf(CH3O)(MeCp)2(CH3) → Hf(HCHO)(MeCp)2 + CH4", "log10 of the calculated channels' forward rate per second at 200, 300 and 400 °C": {"ωB97M-V": [-6.5, -3.2, -0.9], "PBE0-D3(BJ)": [-4.5, -1.6, 0.5], "r²SCAN-D4": [-4.0, -1.2, 0.8], "ωB97M(2)": [-5.5, -2.4, -0.2]}}, "SiH3Cl": {"fastest_at_400_°C": "SiH3Cl → SiHCl + H2", "log10 of the calculated channels' forward rate per second at 200, 300 and 400 °C": {"ωB97M-V": [-16.1, -11.2, -7.7], "PBE0-D3(BJ)": [-14.9, -10.2, -6.9], "r²SCAN-D4": [-14.4, -9.8, -6.6], "ωB97M(2)": [-17.2, -12.1, -8.5], "CCSD(T)": [-16.5, -11.5, -8.0]}}}}, "simulated_growth": {"about": "Simulated every 25 °C. Growth is the metal's atoms a nm² in the last cycle, and counts from 0.15. It's unlimited, as in chemical vapour deposition, if it's over 30 or if a dose of the precursor by itself still deposits over a quarter as much after 200 to 1,900 s of it, on the shared steps, which lack any traps or routes that this cycle's add. That deposit may then still be changing, by tenfold or more. What one reactant deposits otherwise is named at about that share, and etching is a net loss of the metal. Such rates assume an endless supply of gas. Self-limited growth needn't be saturated, since the cycle may clear the residues that stop a reactant by itself. A window is where growth is self-limited, the metal's share of the deposit is within 9 at.% of the film's, the precursor doesn't go on depositing with its residues, and no foreign solid is named. One is named only if it's favoured at the end of every dose (in unlimited growth, of the precursor's), among the elements and the incomplete set of compounds, nearly all binary, that were calculated. The face also has to hold over one atom a nm² of each of its foreign elements, even if only in whole ligands, so a solid may be favoured within a window too. Of several, the one that gains most for each of its atoms is named, though another may be more stable. All four functionals put every checked deposition from a halide, a carbonyl or RuO4 too far uphill, by about half of its enthalpy's mean size, so a lack of growth, or etching, may be false even where they agree.", "doubt": "The precursor's carbon has no sink in the model's main runs, so any that stays shuts the face, and limits the growth by assumption. A lack of deposition by the precursor alone, or a window's upper end, is therefore no sign that it's stable. In the other limit, if its carbon can also become graphite with no barrier, which may be too easy, the precursor alone first goes on depositing at 650 °C in rev-vdW-DF2. Only bare C atoms and chains become graphite, so any other fragments can jam the face, and delay that by over 100 K.", "rev-vdW-DF2": {"outcomes": {"50 to 650 °C": "no growth of HfSi, with solid SiC favoured"}, "°C": [100, 150, 200, 250, 300, 350, 400], "Hf in a cycle": [0, 0, 0, 0, 0, 0, 0], "Si in a cycle": [0, 0, 0, 0, 0, 0, 0], "Hf from the precursor alone, with no sink for its carbon": [0, 0, 0, 0, 0, 0, 0], "Hf from the precursor alone, if its residues can form solids, and its carbon graphite, with no barrier": [0, 0, 0, 0, 0, 0, 0], "still_changing_in_the_last_cycle": "625 °C", "C left in broken ligands by its first dose": [5.8, 6.2, 7.4, 7.6, 8.4, 13, 14], "at_400_°C_where_the_cycles_give_no_growth": {"left_on_each_nm2": {"Si*": 18, "CCHC*": 1.1, "Hf(cyclo[C(CH2)CHCHCHCH])*": 1.1, "C2*": 0.87}, "most_limiting_step": "The face is still slowly filling with O, of which the doses remove less than they bring."}}, "r²SCAN+rVV10": {"outcomes": {"50 to 650 °C": "no growth of HfSi, with solid SiC favoured"}, "°C": [100, 150, 200, 250, 300, 350, 400], "Hf in a cycle": [0, 0, 0, 0, 0, 0, 0], "Si in a cycle": [0, 0, 0, 0, 0, 0, 0], "Hf from the precursor alone, with no sink for its carbon": [0, 0, 0, 0, 0, 0, 0], "Hf from the precursor alone, if its residues can form solids, and its carbon graphite, with no barrier": [0, 0, 0, 0, 0, 0, 0], "C left in broken ligands by its first dose": [4.0, 6.2, 6.4, 7.4, 7.5, 7.8, 11], "at_400_°C_where_the_cycles_give_no_growth": {"left_on_each_nm2": {"Si*": 17, "CCHC*": 1.4, "Hf(cyclo[C(CH2)CHCHCHCH])*": 1.1, "O*": 1.0}}}, "optB88-vdW": {"outcomes": {"50 to 650 °C": "no growth of HfSi, with solid SiC favoured"}, "°C": [100, 150, 200, 250, 300, 350, 400], "Hf in a cycle": [0, 0, 0, 0, 0, 0, 0], "Si in a cycle": [0, 0, 0, 0, 0, 0, 0], "Hf from the precursor alone, with no sink for its carbon": [0, 0, 0, 0, 0, 0, 0], "Hf from the precursor alone, if its residues can form solids, and its carbon graphite, with no barrier": [0, 0, 0, 0, 0, 0, 0], "C left in broken ligands by its first dose": [2.7, 4.1, 4.5, 5.8, 7.5, 12, 15], "at_400_°C_where_the_cycles_give_no_growth": {"left_on_each_nm2": {"Si*": 17, "C2*": 1.2, "Hf(cyclo[C(CH2)CHCHCHCH])*": 1.1, "O*": 1.1}, "most_limiting_step": "The face is still slowly filling with O, of which the doses remove less than they bring."}}, "RPBE": {"outcomes": {"50 to 650 °C": "no growth of HfSi"}, "°C": [100, 150, 200, 250, 300, 350, 400], "Hf in a cycle": [0, 0, 0, 0, 0, 0, 0], "Si in a cycle": [0, 0, 0, 0, 0, 0, 0], "Hf from the precursor alone, with no sink for its carbon": [0, 0, 0, 0, 0, 0, 0], "Hf from the precursor alone, if its residues can form solids, and its carbon graphite, with no barrier": [0, 0, 0, 0, 0, 0, 0], "C left in broken ligands by its first dose": [0, 0, 0, 0, 0, 0, 0], "at_400_°C_where_the_cycles_give_no_growth": {"left_on_each_nm2": {"Si*": 15}}}, "rev-vdW-DF2, if every adsorbate crowds every other": {"50 to 75 °C": "no growth of HfSi", "100 °C": "no growth of HfSi, with solid C favoured", "125 °C": "no growth of HfSi, with solid SiC favoured", "150 °C": "no growth of HfSi", "175 to 200 °C": "no growth of HfSi, with solid SiO2 favoured", "225 to 475 °C": "no growth of HfSi, with solid SiC favoured", "500 to 650 °C": "no growth of HfSi"}, "rev-vdW-DF2, if a metal atom can join or leave the film with one halogen, as at a kink": {"50 to 650 °C": "no growth of HfSi, with solid SiC favoured"}}, "one_simulated_cycle": {"about": "Cycle 100 of rev-vdW-DF2's simulation at 400 °C, on each nm². Only the largest amounts are given.", "doses": [{"dose": "Hf(CH3O)(MeCp)2(CH3)", "gases_given_off_less_taken_up": {}, "left_after_its_purge": {"Si*": 18, "CCHC*": 1.1, "Hf(cyclo[C(CH2)CHCHCHCH])*": 1.1, "C2*": 0.87, "O*": 0.8, "CCHCC*": 0.67}, "change_in_solids": {}}, {"dose": "SiH3Cl", "gases_given_off_less_taken_up": {"H2(g)": 0.02, "SiH3Cl(g)": -0.015, "SiCl2(g)": 0.0073}, "left_after_its_purge": {"Si*": 18, "CCHC*": 1.1, "Hf(cyclo[C(CH2)CHCHCHCH])*": 1.1, "C2*": 0.87, "O*": 0.8, "CCHCC*": 0.67}, "change_in_solids": {}}], "atoms_still_piling_up_in_each_cycle": {"Si": 0.008}}, "simulated_window_up_to_400_°C": {"rev-vdW-DF2": "none", "r²SCAN+rVV10": "none", "optB88-vdW": "none", "RPBE": "none", "agreement": "No functional has one.", "rev-vdW-DF2, if every adsorbate crowds every other": "none", "rev-vdW-DF2, if the steps whose tops weren't found have no barrier": "none", "rev-vdW-DF2, if a metal atom can join or leave the film with one halogen, as at a kink": "none"}}